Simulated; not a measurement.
{"formula": "AgTaO3", "space_group": "R3c", "property": "spin–orbit splittings at the band edges", "method": {"name": "r²SCAN with spin–orbit coupling", "program": "dft", "known_error": "In our tests on 11 semiconductors with no atom heavier than tellurium, r²SCAN's split-off energies were typically 5% under the measured ones (in Carrier and Wei, arXiv:cond-mat/0403409), while its gaps are usually too narrow, and its spin splittings have had only one test against measurement (Sakano et al., arXiv:1205.3005)."}, "notes": ["The bands, and so the gap, were made self-consistent with spin–orbit coupling, with no atom moved.", "Coordinates of k are in the reciprocal axes of the conventional cell.", "The remaining notes are on the crystal's structure and ground state.", "The crystal's structure is within 0.1 Å of space group R-3c.", "r²SCAN puts Cu's and Ag's filled d levels too high, so such a compound's gap is typically 0.8 to 1.5 eV too narrow, and can close."], "structure": {"cell": {"a": 5.522, "c": 13.766}, "sites": [["Ag", "6a", 0, 0, 0], ["Ta", "6a", 0, 0, 0.2511], ["O", "18b", -0.0006, 0.4417, 0.4982]], "relaxed_in": "r²SCAN", "starting_structure": "a measured one from the Crystallography Open Database"}, "values": {"r²SCAN_gap_without_the_coupling_eV": 2.34, "r²SCAN_gap_with_the_coupling_eV": 2.28, "valence_top_at": "near k = (0.52, 0, 0.02)", "conduction_bottom_at": "zone-boundary point k = (0, 0.5, 1)", "valence_spin_splitting_meV": 10, "conduction_spin_splitting_meV": 0, "conduction_spin_splitting_coefficient_α_eV_Å": 0.15}, "ground_state": {"method": "r²SCAN", "program": "dft", "energy_above_hull_meV_per_atom": 0, "magnetic_order": "none"}, "notes_on_the_results": {"notes": ["Without the coupling, neither edge is a threefold level that lies clear of the other bands, so no split-off energy is given.", "Spins at the valence edge: the band's two branches lie 10 meV apart. The edge is a valley away from the k-points at which time reversal makes them meet, so it has no linear coefficient. Of such points the band comes nearest to the edge at the zone-boundary point k = (0, 0.5, 1), 16 meV lower, near which its branches part by 2αk, with α of 0.09 eV Å along [1 0 0], under 0.05 roughly along [1 2 1], and next to nothing at right angles to both.", "Spins at the conduction edge: the band's two branches lie within 1 meV of each other. Near the zone-boundary point k = (0, 0.5, 1) they part by 2αk, with a linear coefficient α of 0.15 eV Å along [1 0 0] and next to nothing across it. The spins keep mostly to one axis, roughly along [1 3 1]. Their component along it makes up 100% of their squared length, with each direction of k weighted by its splitting squared. The points that are equivalent to it, or nearly, have other axes, and over them all the share is 35%. Rashba's pattern makes up 51% of the spins' squared length, with the same weights."]}, "run_times": {"this_property": ["r²SCAN+SOC single point with band energies (10 atoms, 4×4×4 k-mesh, with a search for the band edges over many further k-points): 9 s on 16 vCPUs (AMD EPYC)."]}}